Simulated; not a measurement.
{"formula": "Mg4Pd3Ag", "space_group": "R-3m", "property": "relaxed structure and formation energy", "method": {"name": "r²SCAN", "program": "dft", "known_error": "On alloys and other crystals with few anions or none in our tests, it missed measured formation enthalpies by 0.05 eV per atom and volumes by 1.5% on average. Its competing phases and elements may have used any of our builds. Put on one zero, their energies agreed within 0.13 meV per atom in nine of ten, but about one magnetic run in fifty ended in another state."}, "notes": ["A learned potential took the relaxation's first steps, and DFT finished it. No distortion of lower symmetry was looked for, except any that an order of spins or orbitals brings, so the crystal may be unstable against one.", "The hull is built from a list of measured and predicted phases of these elements, in the same method. Most of those were relaxed by a learned potential and then loosely by DFT, which in a few left the potential's cell as it was.", "In our tests the cohesive energies of 22 transition metals missed by 0.4 eV per atom on average, and a compound carries its elements' errors in proportion.", "The states at the Fermi level are averaged over about 0.1 eV.", "A label such as Mg1 counts that element's sites, in the structure's order.", "The formation energy is relative to hcp Mg, fcc Pd (ferromagnetic in r²SCAN, unlike the real metal; the moments lower that metal by about 10 meV per Pd atom) and fcc Ag.", "Our list of phases has no other structure of this formula, so none was compared."], "structure": {"cell": {"a": 4.511, "c": 22.14}, "sites": [["Mg", "6c", 0, 0, 0.1222], ["Mg", "6c", 0, 0, 0.3724], ["Pd", "3a", 0, 0, 0], ["Pd", "6c", 0, 0, 0.2491], ["Ag", "3b", 0, 0, 0.5]], "relaxed_in": "r²SCAN", "before_relaxation": {"source": "a calculated one from the Alexandria database", "space_group": "R-3m", "cell": {"a": 4.559, "c": 22.271}, "sites": [["Mg", "6c", 0, 0, 0.1222], ["Mg", "6c", 0, 0, 0.3723], ["Pd", "3a", 0, 0, 0], ["Pd", "6c", 0, 0, 0.2489], ["Ag", "3b", 0, 0, 0.5]]}}, "values": {"formation_energy_eV_per_atom": -0.585, "energy_above_hull_meV_per_atom": 7, "cohesive_energy_eV_per_atom": 3.34, "band_gap_eV": 0.0, "states_at_fermi_level_per_eV_per_atom": 0.33, "unenhanced_sommerfeld_coefficient_mJ_per_K2_per_mol_of_atoms": 0.78, "density_g_per_cm3": 6.69, "volume_Å3_per_atom": 16.26, "magnetic_order": "none", "dimensions_of_bonding": 3, "is_polar": false, "nearest_neighbours_Å": {"Mg–Pd": 2.71, "Mg–Ag": 2.78}, "neighbours": {"Mg1": "5 Pd (1 at 2.71, 3 at 2.74 and 1 at 2.81 Å), 3 Ag at 2.78 Å and 6 Mg (3 at 3.19 and 3 at 3.26 Å)", "Mg2": "7 Pd (1 at 2.73, 3 at 2.74 and 3 at 2.79 Å), 1 Ag at 2.83 Å and 6 Mg (3 at 3.13 and 3 at 3.19 Å)", "Pd1": "8 Mg (2 at 2.71 and 6 at 2.74 Å) and 6 Pd at 3.20 Å", "Pd2": "8 Mg at 2.73 to 2.81 Å, 3 Ag at 3.18 Å and 3 Pd at 3.20 Å", "Ag": "8 Mg (6 at 2.78 and 2 at 2.83 Å) and 6 Pd at 3.18 Å"}, "lowest_mixture_of_other_formulas": [{"formula": "Mg5Pd4Ag", "space_group": "P4/mmm", "share_of_atoms": 0.893, "formation_energy_eV_per_atom": -0.617, "structure_is_from": "Alexandria"}, {"formula": "Mg3PdAg2", "space_group": "P4/mmm", "share_of_atoms": 0.107, "formation_energy_eV_per_atom": -0.381, "structure_is_from": "Alexandria"}], "energy_above_that_mixture_meV_per_atom": 7}, "notes_on_the_results": {"notes": ["The relaxed crystal is itself among the listed phases, one from Alexandria.", "No lower state came from starting with parallel spins."]}, "run_times": {"relaxation_and_ground_state": ["The learned potential PET-MAD, first guess at the structure, which DFT may not use (8 atoms): 15 s on 4 vCPUs (AMD EPYC).", "r²SCAN single point, 5 runs (8 atoms): from 7 s (256 k-points, light settings) to 15 s (864 k-points) on 4 vCPUs (AMD EPYC), summing to 57 s.", "r²SCAN relaxation (8 atoms, 256 k-points, 4 steps): 13 s on 4 vCPUs (AMD EPYC).", "r²SCAN single point with band energies (8 atoms, 392 k-points, bands at 180 k-points): 8 s on 16 vCPUs (AMD EPYC).", "Together these used 7.8 vCPU-minutes."]}}